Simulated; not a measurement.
{"material": "amorphous SiO₂/largely crystalline HfO₂ with an oxide layer of 75% Tc and 25% Zr", "family": "dipole layers between amorphous silica and largely crystalline hafnia", "design": {"dopant": "Tc", "codopant": "Zr", "share": 25}, "added_cations_1e14_per_cm2": {"Tc": 5.44, "Zr": 1.81}, "method": "Learned potentials made this structure. NEP89 quenched the two films, and PET-MAD relaxed them, and then, with every mass set to 25 u, melted the middle of the stack at 5000 K, held it at 3200 K for 4.5 ps, cooled it to 1400 K in 9 ps and then to 100 K, and relaxed it. r²SCAN at 500 eV (PAW, Γ point, dipole correction) then relaxed it for up to 12 steps, towards 0.12 eV/Å. Atoms tagged 0 stayed where the potentials put them, and those tagged 2 moved as one body. The undoped stacks' and crystalline oxides' values were calculated beforehand in the DFT code, with the same PAW files. A threshold shift is the vacuum step of a blank, which is the same stack with a layer of HfO₂, less this stack's. In trials with Tc alone, no chain of bonds joined the silica to the hafnia in 8 of 11 cells. The shift of such a cell is that of two separate faces with the oxide between them, and not of a bonded gate stack.", "check_against_measurements": "This method missed its check: for six elements, differences between mean shifts were 0.32 V off, where 0.25 was allowed and predicting no change gives 0.44. That supports a large change's direction, and not its size. The other quantities are unchecked. No measured shift was compared for Tc. No measured shift was compared for Zr.", "limits": "There is no silicon channel, gate metal or fixed charge, and the layer was put at the interface by hand. The potentials have no explicit long-range electrostatics. PET-MAD's energies favour large dipoles more than r²SCAN's do, so it probably exaggerates differences between layers. The slab's free faces can set its gap. The melt's height is fixed by an assumed volume for each oxide, which the added thickness mostly repeats.", "note": "This is one small glass. Its step scatters from glass to glass by 0.6 to 1.2 V, depending on the layer, so only the mean of many is a prediction. A state's shares are as the DFT code divides it among the atoms, and another division would give other shares.", "zero_of_the_shifts": "The blank only adds HfO₂ to HfO₂, which should shift nothing, yet its vacuum step lies 0.26 ± 0.05 V from that of the stack with no layer, for an unknown cause. So the zero of these shifts is unsure by about that much, and those from the blank were mostly more negative than the measured ones. This layer's mean shift is negative from the blank and positive from the stack with no layer, so the calculation doesn't show which way it moves a threshold.", "r2SCAN": {"vacuum_step_hafnia_less_silica_eV": -1.91, "slab_gap_eV": 0.293, "highest_filled_state_shares": {"Si": 0.0, "O": 0.28, "Hf": 0.04, "Tc": 0.68, "Zr": 0.0}, "lowest_empty_state_shares": {"Si": 0.0, "O": 0.48, "Hf": 0.03, "Tc": 0.48, "Zr": 0.0}, "threshold_shift_V": -0.112, "largest_force_left_eV_per_angstrom": 1.696, "dopants": {"Tc": {"effective_coordination_number": 3.82, "oxygen_bond_angstrom": 1.733, "share_of_its_oxygens_on_Si": 0.04, "share_of_its_oxygens_on_Hf": 0.46}, "Zr": {"effective_coordination_number": 4.34, "oxygen_bond_angstrom": 2.001, "share_of_its_oxygens_on_Si": 0.5, "share_of_its_oxygens_on_Hf": 0.12}}, "Si_O_Si_bridges": 44, "oxygens_on_one_Si": 8, "O_O_bonds": 1}, "structure_from_the_learned_potentials": {"cell_angstrom": [10.5, 10.5, 32.0], "elements": "Si O Si O Si O Si Si O O O Si O Si O O O Si O O O O Si O Si O O O O Si O O O O O O Si Si Si Si Si O O O O O Si O O O O O O O O O Si O O O Si Si O O O Si O Si O O Si Si O O Hf Hf O O Hf O Hf O O O O Hf Hf O Hf O Hf O O Hf O O O O O Hf O Hf O O O O Hf O O O O Hf O O Hf O O Hf Hf O O Hf O Hf Hf O Hf O O O Hf O O O Hf O O O O O O Hf Hf O Tc Tc O O O Zr O Tc O O O O O O O O O O O O Tc Tc O Zr O O O O O O O Tc O", "tags": "010100001111110111111101100110010010111010000111100000100001010011010010121221122121122112221112211121211111221211112211122212121221221222121222111111111111111111111111111111111", "positions_angstrom": [[3.743, 9.258, 7.507], [4.301, 4.983, 14.493], [0.996, 9.025, 6.666], [3.366, 2.099, 11.181], [5.669, 6.847, 7.673], [3.729, 0.395, 7.721], [1.188, 6.043, 6.346], [9.689, 3.949, 6.115], [7.354, 10.237, 12.067], [9.904, 9.688, 12.357], [3.102, 0.181, 17.178], [8.713, 1.126, 9.479], [1.552, 7.289, 10.534], [10.088, 3.17, 10.954], [6.398, 7.084, 9.098], [5.093, 9.626, 16.0], [1.837, 3.358, 13.036], [0.555, 4.361, 13.344], [0.113, 4.448, 10.119], [8.945, 10.167, 10.045], [1.536, 8.444, 12.901], [8.77, 2.402, 10.469], [3.985, 4.706, 6.468], [6.849, 8.659, 14.053], [1.997, 2.062, 12.034], [5.349, 4.508, 5.542], [6.988, 3.467, 7.376], [7.648, 5.017, 13.606], [9.819, 3.692, 12.458], [10.188, 5.199, 8.78], [9.614, 4.097, 7.742], [0.773, 5.855, 12.742], [8.946, 6.193, 9.065], [3.477, 3.138, 6.706], [10.351, 4.244, 14.774], [4.702, 2.614, 8.788], [4.399, 6.407, 13.701], [6.679, 1.138, 12.513], [4.756, 2.53, 10.45], [4.295, 1.884, 7.403], [6.668, 5.295, 12.385], [2.595, 9.152, 6.358], [4.532, 5.652, 7.718], [8.241, 4.316, 5.409], [0.747, 9.041, 8.276], [0.799, 2.118, 10.942], [1.76, 7.011, 12.166], [4.534, 7.53, 14.889], [8.205, 7.945, 10.984], [8.18, 1.117, 6.371], [0.695, 7.567, 5.999], [9.844, 1.242, 8.381], [0.072, 10.287, 6.177], [0.232, 5.026, 5.529], [1.489, 9.834, 10.636], [2.716, 5.594, 5.942], [6.854, 4.629, 6.224], [5.634, 1.477, 6.591], [7.288, 1.22, 8.782], [5.72, 6.536, 12.765], [9.772, 1.103, 6.729], [8.594, 9.448, 11.429], [5.046, 8.304, 7.17], [3.22, 8.6, 8.9], [7.43, 5.51, 10.993], [7.732, 6.734, 9.997], [6.85, 6.189, 6.734], [1.723, 8.641, 9.569], [0.929, 5.877, 7.957], [10.278, 2.436, 5.931], [1.025, 9.811, 12.201], [7.044, 1.832, 7.286], [9.126, 2.136, 16.253], [2.953, 3.056, 24.578], [4.835, 7.825, 17.094], [1.704, 6.548, 26.164], [5.808, 4.803, 26.588], [1.538, 8.473, 22.313], [2.773, 10.029, 22.545], [0.558, 4.799, 26.591], [1.705, 3.05, 26.164], [4.074, 1.324, 22.93], [8.202, 3.05, 24.578], [6.841, 1.236, 22.734], [1.195, 3.212, 20.948], [9.616, 8.298, 25.06], [6.954, 3.051, 26.165], [6.712, 4.992, 22.318], [2.618, 3.04, 22.457], [0.56, 8.299, 26.584], [4.367, 8.302, 25.06], [5.482, 10.052, 24.775], [6.396, 2.965, 21.062], [5.36, 1.195, 21.275], [2.194, 1.588, 19.239], [0.56, 1.301, 26.587], [8.202, 6.554, 24.578], [9.338, 1.408, 22.831], [4.036, 8.32, 22.921], [2.772, 6.555, 22.426], [3.001, 4.804, 26.536], [7.921, 6.631, 22.508], [0.23, 6.547, 24.775], [4.835, 8.352, 18.975], [6.781, 8.261, 22.514], [9.338, 8.249, 22.869], [7.999, 10.023, 22.39], [2.778, 7.767, 17.156], [0.232, 3.051, 24.774], [2.951, 10.05, 24.576], [1.299, 6.418, 20.941], [9.617, 4.799, 25.061], [4.062, 4.698, 22.842], [9.272, 6.446, 20.99], [10.424, 1.535, 21.024], [9.313, 8.154, 19.027], [8.252, 1.304, 26.536], [1.703, 10.049, 26.161], [0.006, 8.138, 21.027], [1.551, 1.121, 22.238], [3.984, 3.032, 20.961], [9.617, 1.301, 25.06], [5.809, 1.301, 26.59], [6.953, 6.551, 26.163], [7.894, 3.049, 22.486], [3.002, 8.301, 26.535], [0.103, 4.832, 21.445], [3.001, 1.302, 26.529], [5.406, 4.934, 19.561], [8.248, 4.802, 26.533], [4.367, 4.802, 25.061], [9.244, 4.8, 22.988], [8.252, 8.301, 26.536], [8.201, 10.052, 24.579], [5.229, 8.396, 20.928], [5.481, 3.051, 24.776], [2.952, 6.551, 24.578], [5.81, 8.304, 26.587], [3.989, 10.076, 20.985], [0.228, 10.05, 24.774], [9.623, 10.058, 21.056], [4.369, 1.301, 25.059], [6.955, 10.051, 26.165], [5.481, 6.553, 24.773], [1.168, 7.907, 17.822], [5.388, 9.433, 14.243], [9.982, 1.397, 18.966], [9.2, 3.195, 20.972], [6.902, 7.14, 20.204], [8.427, 3.452, 14.505], [7.036, 7.79, 17.462], [3.493, 1.469, 18.173], [5.136, 5.881, 17.094], [7.738, 2.106, 13.217], [1.718, 0.653, 12.834], [7.437, 2.452, 18.447], [4.95, 1.174, 19.065], [3.763, 2.919, 17.171], [8.375, 5.56, 18.362], [5.119, 4.099, 10.818], [6.596, 10.102, 20.848], [3.215, 6.515, 12.613], [5.69, 0.707, 13.786], [1.547, 4.81, 22.868], [8.644, 1.486, 17.794], [5.229, 4.52, 21.132], [4.323, 9.134, 12.972], [5.068, 4.233, 16.123], [0.608, 6.332, 18.001], [0.232, 8.722, 16.696], [6.829, 3.574, 15.77], [8.002, 10.452, 17.566], [4.325, 6.516, 21.171], [5.673, 3.97, 12.183], [5.862, 1.582, 11.178], [7.936, 7.121, 18.773], [1.27, 8.762, 19.382]]}, "structure_after_r2SCAN": {"cell_angstrom": [10.5, 10.5, 32.0], "elements": "Si O Si O Si O Si Si O O O Si O Si O O O Si O O O O Si O Si O O O O Si O O O O O O Si Si Si Si Si O O O O O Si O O O O O O O O O Si O O O Si Si O O O Si O Si O O Si Si O O Hf Hf O O Hf O Hf O O O O Hf Hf O Hf O Hf O O Hf O O O O O Hf O Hf O O O O Hf O O O O Hf O O Hf O O Hf Hf O O Hf O Hf Hf O Hf O O O Hf O O O Hf O O O O O O Hf Hf O Tc Tc O O O Zr O Tc O O O O O O O O O O O O Tc Tc O Zr O O O O O O O Tc O", "tags": "010100001111110111111101100110010010111010000111100000100001010011010010121221122121122112221112211121211111221211112211122212121221221222121222111111111111111111111111111111111", "positions_angstrom": [[3.743, 9.258, 7.507], [4.216, 4.888, 14.176], [0.996, 9.025, 6.666], [3.359, 2.084, 11.171], [5.669, 6.847, 7.673], [3.729, 0.395, 7.721], [1.188, 6.043, 6.346], [9.689, 3.949, 6.115], [7.359, 10.177, 12.179], [9.92, 9.653, 12.35], [2.223, 0.09, 16.814], [8.71, 1.137, 9.48], [1.426, 7.278, 10.465], [10.095, 3.167, 10.941], [6.398, 7.084, 9.098], [4.499, 9.565, 15.84], [1.816, 3.292, 13.046], [0.552, 4.312, 13.352], [0.132, 4.442, 10.113], [8.903, 10.192, 10.085], [1.537, 8.373, 12.86], [8.771, 2.423, 10.451], [3.985, 4.706, 6.468], [6.62, 8.619, 14.214], [1.993, 2.017, 12.026], [5.349, 4.508, 5.542], [6.988, 3.467, 7.376], [7.718, 5.083, 13.54], [9.82, 3.676, 12.446], [10.188, 5.199, 8.78], [9.614, 4.097, 7.742], [0.81, 5.807, 12.764], [8.946, 6.193, 9.065], [3.477, 3.138, 6.706], [10.336, 4.187, 14.778], [4.702, 2.614, 8.788], [4.323, 6.334, 13.448], [6.65, 1.092, 12.539], [4.765, 2.48, 10.45], [4.295, 1.884, 7.403], [6.71, 5.283, 12.33], [2.595, 9.152, 6.358], [4.532, 5.652, 7.718], [8.241, 4.316, 5.409], [0.747, 9.041, 8.276], [0.787, 2.09, 10.948], [1.72, 6.962, 12.069], [4.258, 7.452, 14.636], [8.197, 7.937, 10.986], [8.18, 1.117, 6.371], [0.695, 7.567, 5.999], [9.844, 1.242, 8.381], [0.072, 10.287, 6.177], [0.232, 5.026, 5.529], [1.508, 9.818, 10.633], [2.716, 5.594, 5.942], [6.854, 4.629, 6.224], [5.634, 1.477, 6.591], [7.288, 1.22, 8.782], [5.726, 6.512, 12.658], [9.772, 1.103, 6.729], [8.584, 9.434, 11.452], [5.046, 8.304, 7.17], [3.22, 8.6, 8.9], [7.453, 5.477, 10.934], [7.733, 6.734, 9.983], [6.85, 6.189, 6.734], [1.713, 8.636, 9.55], [0.929, 5.877, 7.957], [10.278, 2.436, 5.931], [1.04, 9.765, 12.193], [7.044, 1.832, 7.286], [8.846, 1.961, 16.071], [1.9, 2.765, 24.302], [4.093, 7.654, 16.806], [0.651, 6.257, 25.889], [4.754, 4.512, 26.313], [0.552, 8.181, 22.033], [1.791, 9.735, 22.264], [-0.496, 4.508, 26.315], [0.652, 2.759, 25.889], [3.063, 1.014, 22.663], [7.149, 2.759, 24.303], [5.813, 0.968, 22.458], [0.193, 2.882, 20.68], [8.563, 8.007, 24.785], [5.901, 2.76, 25.889], [5.715, 4.673, 22.07], [1.632, 2.763, 22.165], [-0.493, 8.008, 26.309], [3.314, 8.011, 24.784], [4.428, 9.761, 24.499], [5.422, 2.655, 20.699], [4.349, 0.916, 20.983], [1.571, 2.205, 18.35], [-0.494, 1.01, 26.312], [7.148, 6.263, 24.302], [8.305, 1.113, 22.597], [3.035, 8.039, 22.662], [1.78, 6.258, 22.121], [1.947, 4.513, 26.261], [6.896, 6.314, 22.234], [-0.823, 6.256, 24.499], [4.023, 8.144, 18.681], [5.77, 7.959, 22.24], [8.331, 7.927, 22.589], [6.971, 9.738, 22.116], [2.03, 7.701, 16.799], [-0.821, 2.76, 24.498], [1.898, 9.759, 24.301], [0.275, 6.122, 20.653], [8.564, 4.508, 24.786], [3.053, 4.435, 22.574], [8.253, 6.149, 20.684], [9.413, 1.22, 20.839], [8.442, 7.904, 18.83], [7.198, 1.013, 26.26], [0.65, 9.758, 25.886], [-0.985, 7.841, 20.775], [0.552, 0.807, 21.973], [2.988, 2.677, 20.699], [8.564, 1.01, 24.785], [4.756, 1.01, 26.314], [5.9, 6.26, 25.888], [6.851, 2.79, 22.19], [1.948, 8.01, 26.259], [-0.892, 4.516, 21.161], [1.948, 1.012, 26.254], [4.419, 4.726, 19.224], [7.195, 4.511, 26.257], [3.314, 4.511, 24.786], [8.241, 4.513, 22.704], [7.199, 8.01, 26.261], [7.148, 9.761, 24.303], [4.232, 8.12, 20.651], [4.427, 2.76, 24.5], [1.898, 6.26, 24.302], [4.756, 8.013, 26.312], [2.989, 9.791, 20.684], [-0.825, 9.759, 24.499], [8.618, 9.764, 20.819], [3.316, 1.01, 24.783], [5.902, 9.76, 25.89], [4.427, 6.262, 24.498], [0.42, 7.896, 17.478], [5.165, 9.427, 14.188], [9.268, 0.989, 18.745], [8.188, 2.874, 20.7], [5.955, 6.854, 19.948], [8.369, 3.486, 14.474], [6.278, 7.572, 17.288], [2.872, 1.433, 17.596], [4.464, 5.726, 16.844], [7.689, 2.102, 13.212], [1.728, 0.606, 12.832], [6.791, 2.072, 17.933], [4.059, 0.973, 18.754], [3.605, 2.572, 16.472], [7.563, 5.297, 18.124], [5.178, 4.035, 10.833], [5.608, 9.824, 20.587], [3.229, 6.476, 12.275], [5.633, 0.68, 13.809], [0.529, 4.513, 22.571], [8.102, 1.157, 17.419], [4.248, 4.2, 20.758], [4.303, 9.164, 12.764], [4.848, 4.132, 15.854], [-0.28, 6.382, 17.408], [-0.426, 8.96, 16.507], [6.71, 3.701, 15.626], [7.52, 10.162, 16.936], [3.228, 6.309, 20.798], [5.788, 3.904, 12.165], [5.842, 1.495, 11.182], [7.091, 6.832, 18.6], [0.442, 8.483, 19.141]]}, "run_times": ["melt and quench of 2 cells with the learned potential PET-MAD, 64 runs (177 atoms): 2,389 to 5,946 s each on 4 vCPUs (AMD EPYC, Intel Xeon).", "r²SCAN relaxation, 128 runs (177 atoms): 175 to 1,146 s each on 16 vCPUs (AMD EPYC, Intel Xeon).", "HSE06 single point, 2 runs (177 atoms): 829 to 1,433 s each on 16 vCPUs (AMD EPYC, Intel Xeon)."]}